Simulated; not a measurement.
{"formula": "Ti4Fe", "space_group": "I4/mmm", "property": "magnetic ordering temperature, exchange couplings and magnons", "method": {"name": "r²SCAN linear response, with a classical Monte Carlo", "program": "The DFT code and UppASD 6.0.2"}, "notes": ["The spins are turned slightly, with all the electrons free to relax, and the energy is mapped on E = −Σ J e·e over pairs of unit vectors, so a positive J favours parallel spins.", "The response is on a k-mesh of 576 points, with 112 empty bands and a smearing of 0.1 eV.", "The model leaves out anisotropy, which can hold a collinear order against a small gain.", "The Curie–Weiss temperature is much rougher than an ordering temperature, and can have the wrong sign where couplings compete.", "A coupling's neighbours are the number of such pairs that an atom of its first site has, on average.", "An element's sites are numbered as they come in the structure.", "The remaining notes are on the crystal's structure and ground state.", "Another structure of this formula, one from Alexandria in space group I4/m, lies 19 meV per atom below the crystal.", "r²SCAN puts the magnetic metals Cr, Fe and Co too low in energy beside many of their compounds, so one that has been made can seem unstable, most of all where that element is among its competing phases."], "caution": "Some of these results are doubtful; see the notes after them.", "structure": {"cell": {"a": 2.967, "c": 17.517}, "sites": [["Ti", "4e", 0, 0, 0.1921], ["Ti", "4e", 0, 0, 0.4168], ["Fe", "2a", 0, 0, 0]], "relaxed_in": "r²SCAN", "starting_structure": "a calculated one from the Alexandria database"}, "values": {"neel_temperature_K": null, "mean_field_temperature_K": null, "curie_weiss_temperature_K": -129, "model_keeps_the_order": false, "magnon_bandwidth_meV": null, "mean_spins_with_what_they_induce_μB": {"Ti1": 0.41}, "chief_couplings": [{"pair": "Ti1–Ti1", "distance_Å": 2.92, "neighbours": 4, "spins": "half opposed", "J_meV": -2.21}, {"pair": "Ti1–Ti1", "distance_Å": 2.97, "neighbours": 4, "spins": "opposed", "J_meV": -7.35}, {"pair": "Ti1–Ti1", "distance_Å": 4.2, "neighbours": 4, "spins": "parallel", "J_meV": -1.63}, {"pair": "Ti1–Ti1", "distance_Å": 5.11, "neighbours": 8, "spins": "half opposed", "J_meV": 1.64}, {"pair": "Ti1–Ti1", "distance_Å": 5.93, "neighbours": 4, "spins": "parallel", "J_meV": 1.01}, {"pair": "Ti1–Ti1", "distance_Å": 7.93, "neighbours": 4, "spins": "parallel", "J_meV": -0.12}, {"pair": "Ti1–Ti1", "distance_Å": 8.89, "neighbours": 8, "spins": "half opposed", "J_meV": -0.32}, {"pair": "Ti1–Ti1", "distance_Å": 8.9, "neighbours": 4, "spins": "opposed", "J_meV": -0.62}]}, "ground_state": {"method": "r²SCAN", "program": "dft", "energy_above_hull_meV_per_atom": 61, "magnetic_order": "antiferromagnetic", "kind_of_order_is_decided_in_this_method": false}, "notes_on_the_results": {"notes": ["With all its spins parallel, the crystal lies 2.0 meV per spin above this order in r²SCAN, which is far less than in the model. So its spins don't follow the model, and none of these values can be relied on.", "In this calculation it is a metal.", "All of one atom's couplings add up to: Ti1 +26.0 meV. In such a sum each counts as positive where it favours this order. The model fades them out between 7 and 14 Å, and each sum is of the faded ones, though the chief couplings are given whole. In the model, parallel spins lie 29 meV per spin above this order, with the structure held.", "Cooled in UppASD, the model ends in a spiral or canted state, 0.87 meV per spin below this order. That gain is 6.4% of the cooled state's energy. In that state the Ti1–Ti1 pairs at 5.11 Å that are opposed in this order have a mean cosine of 0.00, and the Ti1–Ti1 pairs at 5.11 Å that are parallel in this order have a mean cosine of 0.00.", "In a classical Monte Carlo (UppASD) the cooled state orders at 54 K, against 105 K in mean field. Since that state isn't the collinear order that was calculated, neither of its temperatures is given as a value. Couplings from small turns may not hold so far from the calculated order, so they suggest only that turning some spins would lower it. In one direction its order has next to no stiffness, since its layers or chains are hardly coupled or since couplings cancel, and a lone layer or chain of such spins never quite orders. So the Monte Carlo's figure is only an estimate: the temperature at which the order spreads across the finite sample that was simulated, or across one of its layers. Whether and where the real crystal orders would depend on its anisotropy and on quantum fluctuations, which are left out.", "The remaining notes are on the crystal's structure and ground state.", "The magnetic order is undecided, since the lowest states are too close to rank with confidence. DFT often gives a metal weak moments that the real one lacks, so this one's may not be real."]}, "run_times": {"this_property": ["r²SCAN single point (10 atoms, 100 k-points, spin-polarised, light settings): 21 s on 4 vCPUs (Intel Xeon).", "r²SCAN single point with exchange couplings (10 atoms, 576 k-points, spin-polarised): 92 min on 16 vCPUs (Intel Xeon).", "UppASD, classical Heisenberg Monte Carlo temperature scan with the model's ground state (4 spins and 620 couplings per cell, supercells of some thousands of spins): 49 s on 16 vCPUs (AMD EPYC).", "Together these used 25 vCPU-hours."]}}